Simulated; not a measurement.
{"formula": "BaAgCu2F8", "space_group": "I-4", "property": "relaxed structure and formation energy", "method": {"name": "r²SCAN", "program": "dft", "known_error": "On oxides and halides in our tests, it missed measured formation enthalpies by 0.07 eV per atom and volumes by 1% on average. Its competing phases and elements may have used any of our builds. Put on one zero, their energies agreed within 0.13 meV per atom in nine of ten, but about one magnetic run in fifty ended in another state."}, "notes": ["A learned potential took the relaxation's first steps, and DFT finished it. No distortion of lower symmetry was looked for, except any that an order of spins or orbitals brings, so the crystal may be unstable against one.", "The hull is built from a list of measured and predicted phases of these elements, in the same method. Most of those were relaxed by a learned potential and then loosely by DFT, which in a few left the potential's cell as it was.", "In our tests the cohesive energies of 22 transition metals missed by 0.4 eV per atom on average, and a compound carries its elements' errors in proportion.", "A label such as Cu1 counts that element's sites, in the structure's order.", "The formation energy is relative to fcc Ag, bcc Ba, fcc Cu and F₂ molecules.", "Our list of phases has no other structure of this formula, so none was compared.", "Without a U, r²SCAN can turn an insulating oxide or halide with moments into a metal.", "r²SCAN can give a metal moments that are too large, or that the real one lacks, and can choose the wrong order."], "caution": "Some of these results are doubtful; see the notes after them.", "values": {"formation_energy_eV_per_atom": -2.229, "energy_above_hull_meV_per_atom": 95, "cohesive_energy_eV_per_atom": 3.87, "band_gap_eV": 0.0, "states_at_fermi_level_per_eV_per_atom": 0.23, "unenhanced_sommerfeld_coefficient_mJ_per_K2_per_mol_of_atoms": 0.55, "density_g_per_cm3": 5.41, "volume_Å3_per_atom": 13.41, "magnetic_order": "ferromagnetic", "kind_of_order_is_decided_in_this_method": false, "net_moment_μB_per_formula_unit": 1.0, "dimensions_of_bonding": 3, "is_polar": false, "nearest_neighbours_Å": {"Cu–F": 1.79, "Ag–F": 2.35, "Ba–F": 2.73}, "neighbours": {"Ag": "8 F (4 at 2.35 and 4 at 2.62 Å)", "Ba": "8 F (4 at 2.73 and 4 at 2.76 Å) [4 more F at 3.42 Å]", "Cu1": "4 F at 1.88 Å [CuF₄ square]", "Cu2": "4 F at 1.79 Å [CuF₄ square]", "F1": "1 Cu at 1.79 Å, 1 Ag at 2.62 Å and 1 Ba at 2.76 Å", "F2": "1 Cu at 1.88 Å, 1 Ag at 2.35 Å (Cu–F–Ag 147°) and 1 Ba at 2.73 Å"}, "shortest_distances_of_other_pairs_Å": {"Ag–Ba": 3.77, "Ag–Cu": 3.77, "Ba–Cu": 3.77, "Cu–Cu": 3.77}, "lowest_mixture_of_other_formulas": [{"formula": "Ba2Cu3F12", "space_group": "P-1", "share_of_atoms": 0.472, "formation_energy_eV_per_atom": -2.672, "structure_is_by_analogy": true}, {"formula": "Ag3CuF6", "space_group": "P2_1/c", "share_of_atoms": 0.278, "formation_energy_eV_per_atom": -1.444, "structure_is_from": "OQMD"}, {"formula": "Ba6Cu11F34", "space_group": "P-1", "share_of_atoms": 0.177, "formation_energy_eV_per_atom": -2.689, "structure_is_from": "the Materials Project"}, {"formula": "Ba2Cu5F14", "space_group": "C2/c", "share_of_atoms": 0.073, "formation_energy_eV_per_atom": -2.527, "structure_is_from": "the Materials Project"}], "energy_above_that_mixture_meV_per_atom": 95}, "structure": {"cell": {"a": 5.747, "c": 9.749}, "sites": [["Ag", "2a", 0, 0, 0], ["Ba", "2c", 0, 0.5, 0.25], ["Cu", "2b", 0, 0, 0.5], ["Cu", "2d", 0, 0.5, 0.75], ["F", "8g", 0.0613, 0.1957, 0.7601], ["F", "8g", 0.1495, 0.7097, 0.4857]], "relaxed_in": "r²SCAN", "before_relaxation": {"source": "a calculated one from the Alexandria database", "space_group": "I-4", "cell": {"a": 5.808, "c": 10.262}, "sites": [["Ag", "2a", 0, 0, 0], ["Ba", "2c", 0, 0.5, 0.25], ["Cu", "2b", 0, 0, 0.5], ["Cu", "2d", 0, 0.5, 0.75], ["F", "8g", 0.0777, 0.1966, 0.7656], ["F", "8g", 0.1493, 0.7118, 0.4816]]}}, "notes_on_the_results": {"notes": ["The states at the Fermi level are averaged over about 0.1 eV. Its bands overlap so little that this average may be what gives it most of them, so they and the Sommerfeld coefficient are only rough.", "Through its 8 F, Ag shares edges with 4 Ba, and corners with 8 Cu. Through its 8 F, Ba shares edges with 4 Ag, and corners with 8 Cu. Through its 4 F, each Cu shares corners with 4 Ag and 4 Ba.", "The magnetic order is undecided, since the lowest states are too close to rank with confidence.", "The Cu ions lie on a symmetry axis and, by a rough count from the net moment, may have their d level partly filled, and no run started from a Jahn–Teller distortion that alternates from ion to ion. So r²SCAN could have missed a gap that needs such a distortion, or an order of the orbitals or charges.", "It has no gap, as the valence and conduction bands overlap, by at least 0.03 eV."]}, "run_times": {"relaxation_and_ground_state": ["The learned potential PET-MAD, first guess at the structure, which DFT may not use (12 atoms): 13 s on 4 vCPUs (AMD EPYC).", "r²SCAN single point, 9 runs (12 atoms): from 12 s (6×6×6 k-mesh, light settings) to 31 s (6×6×6 k-mesh, spin-polarised, light settings) on 4 vCPUs (AMD EPYC), summing to 3.6 min.", "r²SCAN single point, 14 runs (spin-polarised): from 19 s (12 atoms, 576 k-points) to 73 s (48 atoms, 144 k-points) on 16 vCPUs (AMD EPYC), summing to 8.4 min.", "r²SCAN relaxation (12 atoms, 245 k-points, spin-polarised, 6 steps): 24 s on 16 vCPUs (AMD EPYC).", "r²SCAN single point with band energies, 4 runs (12 atoms, 576 k-points, spin-polarised): from 23 s (bands at 13 k-points) to 89 s (bands at 664 k-points) on 16 vCPUs (AMD EPYC), summing to 3.1 min.", "Together these used 3.4 vCPU-hours."]}}